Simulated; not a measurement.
{"formula": "Y5NiRu4", "space_group": "P4/mmm", "property": "orbital make-up of the electronic states", "method": {"name": "r²SCAN, with Löwdin's projections of the states", "program": "our DFT code", "known_error": "In our tests on 61 crystals, our DFT code and VASP agreed within 0.05 eV on a centre and 1 point on a share nine times in ten, but another choice of orbitals often changes a share by 10 to 60% of itself, and typically moves a centre by 0.1 eV, or by 0.3 for an early metal's d and 0.7 for a metal's p."}, "notes": ["Our DFT code projects the states on free atoms' orbitals, made orthogonal by Löwdin's method, and our own script averages over energy, so counts and shares are approximate.", "A shell's centre is the mean energy of the middle 80% of its filled states, over all its element's atoms, and its marks are the means around their 10% and 90% points. Its count includes its share of the bonds, so a formally empty shell has one too.", "Energies are from the Fermi level, and states are counted down to −12 eV, or −17 for Y 4d. A shell may have gaps between its marks, so its centre is a mean and needn't be a level. Weight in a distant band can pull a mark far out, and the centre too.", "Densities of states are of both spins, and are converged to about 5%, except beside narrow peaks and in dips. Those at the Fermi level are averaged over about 0.1 eV, so beside a steep edge they take in its tail.", "The rest of the states lies in shells that aren't named, such as most elements' outer s, or in no orbital, as between the atoms. Most metals' empty p shells aren't projected on, so their neighbours' counts and shares take in part of that weight.", "The d shell of Y is wide enough to take in part of the neighbours' states, so its weight in the filled states and at the Fermi level can be too high."], "structure": {"cell": {"a": 3.398, "c": 16.836}, "sites": [["Y", "1a", 0, 0, 0], ["Y", "2g", 0, 0, 0.2008], ["Y", "2g", 0, 0, 0.4001], ["Ni", "1d", 0.5, 0.5, 0.5], ["Ru", "2h", 0.5, 0.5, 0.1008], ["Ru", "2h", 0.5, 0.5, 0.3045]], "relaxed_in": "r²SCAN", "starting_structure": "a calculated one from the Alexandria database"}, "values": {"filled_shells": {"Y 4d": {"electrons_per_atom": 2.1, "centre_eV": -1.85, "lower_mark_eV": -3.1, "upper_mark_eV": -0.5}, "Ni 3d": {"electrons_per_atom": 8.9, "centre_eV": -1.58, "lower_mark_eV": -2.3, "upper_mark_eV": -0.9}, "Ru 4d": {"electrons_per_atom": 7.5, "centre_eV": -1.47, "lower_mark_eV": -2.6, "upper_mark_eV": -0.5}}, "states_at_the_fermi_level_per_eV_per_atom": 0.47, "mean_states_per_eV_per_atom_in_ranges_from_the_fermi_level": {"−1.5 to 0 eV": 1.68, "−0.3 to 0 eV": 0.63, "0 to 0.3 eV": 0.45, "0 to 1.5 eV": 0.44}, "shares_at_the_fermi_level_percent": {"Ru 4d": 38, "Y 4d": 35, "Ni 3d": 5, "the rest": 22}, "states_at_the_fermi_level_per_eV_per_atom_of_its_element": {"Y 4d": 0.33, "Ni 3d": 0.24, "Ru 4d": 0.44}}, "ground_state": {"method": "r²SCAN", "program": "our DFT code", "energy_above_hull_meV_per_atom": 18, "magnetic_order": "none"}, "notes_on_the_results": {"notes": ["Within 1.5 eV of the Fermi level the density of states, per eV and atom and averaged over about 0.1 eV, is highest (2.80) at the lower end of that range. Within 1.5 eV of the Fermi level it is lowest (0.37) at +0.75 eV."]}, "run_times": {"this_property": ["Our DFT code, r²SCAN single point with density of states (10 atoms, 363 k-points, 1,444-point k-mesh for the density of states): 19 s on 16 vCPUs (AMD EPYC)."]}}